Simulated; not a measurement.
{"series": "Core levels after adsorption of ZnEt2 on monoclinic HfO₂(-111)", "what_changes": "how the surface is ended", "about": "These values are gathered from the members' own records, and the series may have further members that aren't given here. A pair of members is compared in the methods that have both. The methods disagree on it if two put it in opposite orders, each by more than any stated margin, and it's otherwise too close to tell if one is within that margin. Signs are counted likewise. A percentage is null where the mean size is within the margin. Agreement between methods doesn't show that they're right.", "quantities": [{"quantity": "Zn 2p3/2 binding energy from the clean face's vacuum level, in eV", "methods_and_checks": ["Plane-wave PAW DFT in VASP 6.6.1, as the difference of total energies with and without a core hole, corrected on a surface for the hole's periodic images. Each functional takes the same structure, which r²SCAN+rVV10 in our DFT code relaxed, mostly from a learned potential's proposal. Each element's binding energies are tied to one measured line, so the functionals' agreement on their size shows little, and it's their changes between members that test them. The runs have a frozen core, and on our test molecules r²SCAN's 2p shifts of Al, Si, P and S were on average 6 to 7% larger than all-electron PySCF's, by up to 0.6 eV, and some metals' were off by as large a share or more. A small shift whose initial- and final-state parts nearly cancel can be off by a larger one. A member with unlike atoms of an element gives the sort that its note names. Unless the quantity names an element, that atom can be of another element from one member to the next, as the one that binds comes first. Outside metals each face has its own zero, its vacuum level, so a change of binding energy between faces includes that of their potentials, and spectra wouldn't show it as it stands. Members can differ in their site and coverage, and their own records have the known errors."], "members": [{"member": "bare monoclinic HfO₂(-111)", "note": "2p3/2 of Zn in ZnEt2, bonded to 2 C, and to 2 O of the surface; its sort is unchecked against measurements", "r²SCAN": 1026.39, "HSE06": 1026.39, "PBEsol": 1026.35}, {"member": "fluorinated monoclinic HfO₂(-111), with 18.3 F per nm²", "note": "2p3/2 of Zn in ZnEt2, bonded to 2 C; its sort is unchecked against measurements", "r²SCAN": 1028.12, "HSE06": 1028.11, "PBEsol": 1028.01}, {"member": "hydroxylated monoclinic HfO₂(-111), with 2.3 terminal OH and 2.3 bridging OH per nm²", "note": "2p3/2 of Zn in ZnEt2, bonded to 2 C, and to 2 O of the surface; its sort is unchecked against measurements", "r²SCAN": 1026.17, "HSE06": 1026.19, "PBEsol": 1026.1}], "agreement": {"margin": 0.1, "all methods": {"on_each_member's_sign": {"agree": 3, "disagree": 0}, "on_each_pair's_order": {"agree": 3, "disagree": 0}}, "HSE06 against r²SCAN": {"on_each_member's_sign": {"agree": 3, "disagree": 0}, "on_each_pair's_order": {"agree": 3, "disagree": 0}, "mean_difference": 0.00333, "mean_absolute_difference_as_percent_of_the_mean_size": 0.0, "mean_absolute_difference_in_changes_between_members_as_percent_of_their_mean_size": 1.5}, "PBEsol against r²SCAN": {"on_each_member's_sign": {"agree": 3, "disagree": 0}, "on_each_pair's_order": {"agree": 3, "disagree": 0}, "mean_difference": -0.0733, "mean_absolute_difference_as_percent_of_the_mean_size": 0.0, "mean_absolute_difference_in_changes_between_members_as_percent_of_their_mean_size": 3.6}}}, {"quantity": "shift from free ZnEt2's Zn bonded to 2 C, in eV", "methods_and_checks": ["Plane-wave PAW DFT in VASP 6.6.1, as the difference of total energies with and without a core hole, corrected on a surface for the hole's periodic images. Each functional takes the same structure, which r²SCAN+rVV10 in our DFT code relaxed, mostly from a learned potential's proposal. Each element's binding energies are tied to one measured line, so the functionals' agreement on their size shows little, and it's their changes between members that test them. The runs have a frozen core, and on our test molecules r²SCAN's 2p shifts of Al, Si, P and S were on average 6 to 7% larger than all-electron PySCF's, by up to 0.6 eV, and some metals' were off by as large a share or more. A small shift whose initial- and final-state parts nearly cancel can be off by a larger one. A member with unlike atoms of an element gives the sort that its note names. Unless the quantity names an element, that atom can be of another element from one member to the next, as the one that binds comes first. Outside metals each face has its own zero, its vacuum level, so a change of binding energy between faces includes that of their potentials, and spectra wouldn't show it as it stands. Members can differ in their site and coverage, and their own records have the known errors."], "members": [{"member": "bare monoclinic HfO₂(-111)", "note": "2p3/2 of Zn in ZnEt2, bonded to 2 C, and to 2 O of the surface; counted from free ZnEt2's Zn bonded to 2 C; its sort is unchecked against measurements", "r²SCAN": -2.03, "HSE06": -2.02, "PBEsol": -2.02}, {"member": "fluorinated monoclinic HfO₂(-111), with 18.3 F per nm²", "note": "2p3/2 of Zn in ZnEt2, bonded to 2 C; counted from free ZnEt2's Zn bonded to 2 C; its sort is unchecked against measurements", "r²SCAN": -0.3, "HSE06": -0.3, "PBEsol": -0.35}, {"member": "hydroxylated monoclinic HfO₂(-111), with 2.3 terminal OH and 2.3 bridging OH per nm²", "note": "2p3/2 of Zn in ZnEt2, bonded to 2 C, and to 2 O of the surface; counted from free ZnEt2's Zn bonded to 2 C; its sort is unchecked against measurements", "r²SCAN": -2.25, "HSE06": -2.22, "PBEsol": -2.26}], "agreement": {"margin": 0.1, "all methods": {"on_each_member's_sign": {"agree": 3, "disagree": 0}, "on_each_pair's_order": {"agree": 3, "disagree": 0}}, "HSE06 against r²SCAN": {"on_each_member's_sign": {"agree": 3, "disagree": 0}, "on_each_pair's_order": {"agree": 3, "disagree": 0}, "mean_difference": 0.0133, "mean_absolute_difference_as_percent_of_the_mean_size": 0.9, "mean_absolute_difference_in_changes_between_members_as_percent_of_their_mean_size": 1.5}, "PBEsol against r²SCAN": {"on_each_member's_sign": {"agree": 3, "disagree": 0}, "on_each_pair's_order": {"agree": 3, "disagree": 0}, "mean_difference": -0.0167, "mean_absolute_difference_as_percent_of_the_mean_size": 1.5, "mean_absolute_difference_in_changes_between_members_as_percent_of_their_mean_size": 3.1}}}, {"quantity": "C 1s binding energy from the clean face's vacuum level, in eV", "methods_and_checks": ["Plane-wave PAW DFT in VASP 6.6.1, as the difference of total energies with and without a core hole, corrected on a surface for the hole's periodic images. Each functional takes the same structure, which r²SCAN+rVV10 in our DFT code relaxed, mostly from a learned potential's proposal. Each element's binding energies are tied to one measured line, so the functionals' agreement on their size shows little, and it's their changes between members that test them. The runs have a frozen core, and on our test molecules r²SCAN's 2p shifts of Al, Si, P and S were on average 6 to 7% larger than all-electron PySCF's, by up to 0.6 eV, and some metals' were off by as large a share or more. A small shift whose initial- and final-state parts nearly cancel can be off by a larger one. A member with unlike atoms of an element gives the sort that its note names. Unless the quantity names an element, that atom can be of another element from one member to the next, as the one that binds comes first. Outside metals each face has its own zero, its vacuum level, so a change of binding energy between faces includes that of their potentials, and spectra wouldn't show it as it stands. Members can differ in their site and coverage, and their own records have the known errors."], "members": [{"member": "bare monoclinic HfO₂(-111)", "note": "1s of C in ZnEt2, bonded to 2 H, C and Zn, and to Hf of the surface; its sort is unchecked against measurements", "r²SCAN": 288.66, "HSE06": 288.69, "PBEsol": 288.81}, {"member": "fluorinated monoclinic HfO₂(-111), with 18.3 F per nm²", "note": "1s of C in ZnEt2, bonded to 2 H, C and Zn; the mean of 1 at 289.06 and 1 at 289.63 in r²SCAN; its sort is unchecked against measurements", "r²SCAN": 289.34, "HSE06": 289.36, "PBEsol": 289.45}, {"member": "hydroxylated monoclinic HfO₂(-111), with 2.3 terminal OH and 2.3 bridging OH per nm²", "note": "1s of C in ZnEt2, bonded to 2 H, C and Zn, and to Hf of the surface; its sort is unchecked against measurements", "r²SCAN": 288.68, "HSE06": 288.73, "PBEsol": 288.81}], "agreement": {"margin": 0.1, "all methods": {"on_each_member's_sign": {"agree": 3, "disagree": 0}, "on_each_pair's_order": {"agree": 2, "disagree": 0, "too_close_to_tell": 1}}, "HSE06 against r²SCAN": {"on_each_member's_sign": {"agree": 3, "disagree": 0}, "on_each_pair's_order": {"agree": 2, "disagree": 0, "too_close_to_tell": 1}, "mean_difference": 0.0333, "mean_absolute_difference_as_percent_of_the_mean_size": 0.0, "mean_absolute_difference_in_changes_between_members_as_percent_of_their_mean_size": 4.4}, "PBEsol against r²SCAN": {"on_each_member's_sign": {"agree": 3, "disagree": 0}, "on_each_pair's_order": {"agree": 2, "disagree": 0, "too_close_to_tell": 1}, "mean_difference": 0.13, "mean_absolute_difference_as_percent_of_the_mean_size": 0.0, "mean_absolute_difference_in_changes_between_members_as_percent_of_their_mean_size": 5.9}}}, {"quantity": "shift from free ZnEt2's C bonded to 2 H, C and Zn, in eV", "methods_and_checks": ["Plane-wave PAW DFT in VASP 6.6.1, as the difference of total energies with and without a core hole, corrected on a surface for the hole's periodic images. Each functional takes the same structure, which r²SCAN+rVV10 in our DFT code relaxed, mostly from a learned potential's proposal. Each element's binding energies are tied to one measured line, so the functionals' agreement on their size shows little, and it's their changes between members that test them. The runs have a frozen core, and on our test molecules r²SCAN's 2p shifts of Al, Si, P and S were on average 6 to 7% larger than all-electron PySCF's, by up to 0.6 eV, and some metals' were off by as large a share or more. A small shift whose initial- and final-state parts nearly cancel can be off by a larger one. A member with unlike atoms of an element gives the sort that its note names. Unless the quantity names an element, that atom can be of another element from one member to the next, as the one that binds comes first. Outside metals each face has its own zero, its vacuum level, so a change of binding energy between faces includes that of their potentials, and spectra wouldn't show it as it stands. Members can differ in their site and coverage, and their own records have the known errors."], "members": [{"member": "bare monoclinic HfO₂(-111)", "note": "1s of C in ZnEt2, bonded to 2 H, C and Zn, and to Hf of the surface; counted from free ZnEt2's C bonded to 2 H, C and Zn; its sort is unchecked against measurements", "r²SCAN": -0.79, "HSE06": -0.78, "PBEsol": -0.81}, {"member": "fluorinated monoclinic HfO₂(-111), with 18.3 F per nm²", "note": "1s of C in ZnEt2, bonded to 2 H, C and Zn; the mean of 1 at -0.40 and 1 at 0.18 in r²SCAN; counted from free ZnEt2's C bonded to 2 H, C and Zn; its sort is unchecked against measurements", "r²SCAN": -0.11, "HSE06": -0.1, "PBEsol": -0.16}, {"member": "hydroxylated monoclinic HfO₂(-111), with 2.3 terminal OH and 2.3 bridging OH per nm²", "note": "1s of C in ZnEt2, bonded to 2 H, C and Zn, and to Hf of the surface; counted from free ZnEt2's C bonded to 2 H, C and Zn; its sort is unchecked against measurements", "r²SCAN": -0.78, "HSE06": -0.74, "PBEsol": -0.8}], "agreement": {"margin": 0.1, "all methods": {"on_each_member's_sign": {"agree": 2, "disagree": 0, "too_close_to_tell": 1}, "on_each_pair's_order": {"agree": 2, "disagree": 0, "too_close_to_tell": 1}}, "HSE06 against r²SCAN": {"on_each_member's_sign": {"agree": 2, "disagree": 0, "too_close_to_tell": 1}, "on_each_pair's_order": {"agree": 2, "disagree": 0, "too_close_to_tell": 1}, "mean_difference": 0.02, "mean_absolute_difference_as_percent_of_the_mean_size": 3.6, "mean_absolute_difference_in_changes_between_members_as_percent_of_their_mean_size": 4.4}, "PBEsol against r²SCAN": {"on_each_member's_sign": {"agree": 3, "disagree": 0}, "on_each_pair's_order": {"agree": 2, "disagree": 0, "too_close_to_tell": 1}, "mean_difference": -0.03, "mean_absolute_difference_as_percent_of_the_mean_size": 5.4, "mean_absolute_difference_in_changes_between_members_as_percent_of_their_mean_size": 4.4}}}, {"quantity": "shift from free ZnEt2's C bonded to 3 H and C, in eV", "methods_and_checks": ["Plane-wave PAW DFT in VASP 6.6.1, as the difference of total energies with and without a core hole, corrected on a surface for the hole's periodic images. Each functional takes the same structure, which r²SCAN+rVV10 in our DFT code relaxed, mostly from a learned potential's proposal. Each element's binding energies are tied to one measured line, so the functionals' agreement on their size shows little, and it's their changes between members that test them. The runs have a frozen core, and on our test molecules r²SCAN's 2p shifts of Al, Si, P and S were on average 6 to 7% larger than all-electron PySCF's, by up to 0.6 eV, and some metals' were off by as large a share or more. A small shift whose initial- and final-state parts nearly cancel can be off by a larger one. A member with unlike atoms of an element gives the sort that its note names. Unless the quantity names an element, that atom can be of another element from one member to the next, as the one that binds comes first. Outside metals each face has its own zero, its vacuum level, so a change of binding energy between faces includes that of their potentials, and spectra wouldn't show it as it stands. Members can differ in their site and coverage, and their own records have the known errors."], "members": [{"member": "bare monoclinic HfO₂(-111)", "note": "1s of C in ZnEt2, bonded to 3 H and C; counted from free ZnEt2's C bonded to 3 H and C; its sort is unchecked against measurements", "r²SCAN": -0.58, "HSE06": -0.57, "PBEsol": -0.64}, {"member": "fluorinated monoclinic HfO₂(-111), with 18.3 F per nm²", "note": "1s of C in ZnEt2, bonded to 3 H and C; the mean of 1 at -0.53 and 1 at -0.09 in r²SCAN; counted from free ZnEt2's C bonded to 3 H and C; its sort is unchecked against measurements", "r²SCAN": -0.31, "HSE06": -0.31, "PBEsol": -0.36}, {"member": "hydroxylated monoclinic HfO₂(-111), with 2.3 terminal OH and 2.3 bridging OH per nm²", "note": "1s of C in ZnEt2, bonded to 3 H and C; the mean of 1 at -1.19 and 1 at -0.88 in r²SCAN; counted from free ZnEt2's C bonded to 3 H and C; its sort is unchecked against measurements", "r²SCAN": -1.04, "HSE06": -1.02, "PBEsol": -1.07}], "agreement": {"margin": 0.1, "all methods": {"on_each_member's_sign": {"agree": 3, "disagree": 0}, "on_each_pair's_order": {"agree": 3, "disagree": 0}}, "HSE06 against r²SCAN": {"on_each_member's_sign": {"agree": 3, "disagree": 0}, "on_each_pair's_order": {"agree": 3, "disagree": 0}, "mean_difference": 0.01, "mean_absolute_difference_as_percent_of_the_mean_size": 1.6, "mean_absolute_difference_in_changes_between_members_as_percent_of_their_mean_size": 2.7}, "PBEsol against r²SCAN": {"on_each_member's_sign": {"agree": 3, "disagree": 0}, "on_each_pair's_order": {"agree": 3, "disagree": 0}, "mean_difference": -0.0467, "mean_absolute_difference_as_percent_of_the_mean_size": 7.3, "mean_absolute_difference_in_changes_between_members_as_percent_of_their_mean_size": 4.1}}}, {"quantity": "shift from the substrate's own line, of a surface atom that the species has changed, in eV", "methods_and_checks": ["Plane-wave PAW DFT in VASP 6.6.1, as the difference of total energies with and without a core hole, corrected on a surface for the hole's periodic images. Each functional takes the same structure, which r²SCAN+rVV10 in our DFT code relaxed, mostly from a learned potential's proposal. Each element's binding energies are tied to one measured line, so the functionals' agreement on their size shows little, and it's their changes between members that test them. The runs have a frozen core, and on our test molecules r²SCAN's 2p shifts of Al, Si, P and S were on average 6 to 7% larger than all-electron PySCF's, by up to 0.6 eV, and some metals' were off by as large a share or more. A small shift whose initial- and final-state parts nearly cancel can be off by a larger one. A member with unlike atoms of an element gives the sort that its note names. Unless the quantity names an element, that atom can be of another element from one member to the next, as the one that binds comes first. Outside metals each face has its own zero, its vacuum level, so a change of binding energy between faces includes that of their potentials, and spectra wouldn't show it as it stands. Members can differ in their site and coverage, and their own records have the known errors."], "members": [{"member": "bare monoclinic HfO₂(-111)", "note": "4f7/2 of surface Hf bonded to 6 O, and to C of the species; its sort is unchecked against measurements", "r²SCAN": 0.02, "HSE06": 0.04, "PBEsol": 0.01}, {"member": "fluorinated monoclinic HfO₂(-111), with 18.3 F per nm²", "note": "4f7/2 of surface Hf bonded to 3 O, 4 F and H; its own record has a doubt; its sort is unchecked against measurements. Its energy was slow to settle, probably as electrons drifted into a level that the hole pulls down, so every functional's value may include some or all of that transfer.", "HSE06": 0.74, "PBEsol": 0.75}, {"member": "hydroxylated monoclinic HfO₂(-111), with 2.3 terminal OH and 2.3 bridging OH per nm²", "note": "4f7/2 of surface Hf bonded to 6 O and H, and to C of the species; its sort is unchecked against measurements", "r²SCAN": 0.07, "HSE06": 0.1, "PBEsol": 0.07}]}]}